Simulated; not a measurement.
{"formula": "La2WMoC3", "space_group": "Cm", "property": "electric field gradients and quadrupole couplings", "method": {"name": "r²SCAN", "program": "dft", "known_error": "In our tests on 74 crystals, 83 quadrupole couplings of various elements lay typically 10% from the measured ones, and within 25% four times in five, though small ones can be far off."}, "notes": ["The gradients are for atoms at rest. Vzz is the tensor's principal value of largest size. A coupling is the size of eQVzz/h, for the isotope's tabulated quadrupole moment Q (Stone, IAEA, INDC(NDS)-0833, 2021). A site's number counts its element's sites in the structure's order.", "Spin–orbit coupling is left out, which can move the gradients at and beside W. In our tests it moved some heavy elements' by next to nothing, and Bi's in Bi₂Se₃ by over half.", "We haven't compared a gradient at W with measurement, so the known error doesn't cover it."], "structure": {"cell": {"a": 12.508, "b": 3.462, "c": 6.012, "beta": 117.24}, "sites": [["La", "2a", 0, 0, 0], ["La", "2a", 0.2068, 0, 0.6083], ["W", "2a", 0.4409, 0, 0.4818], ["Mo", "2a", 0.7638, 0, 0.1194], ["C", "2a", 0.3506, 0, 0.0827], ["C", "2a", 0.6021, 0, 0.799], ["C", "2a", 0.8579, 0, 0.5232]], "relaxed_in": "r²SCAN", "starting_structure": "a calculated one from the Open Quantum Materials Database"}, "values": {"sites": {"La1": {"Vzz_1e21_V_per_m2": -17.0, "asymmetry": 0.57, "Vzz_axis": "at 77° to its shortest bond (to C)", "isotope": "139La", "quadrupole_coupling_size_MHz": 84.8, "highest_NQR_line_MHz": 17.6}, "La2": {"Vzz_1e21_V_per_m2": -17.1, "asymmetry": 0.5, "Vzz_axis": "at 81° to its shortest bond (to C)", "isotope": "139La", "quadrupole_coupling_size_MHz": 85.0, "highest_NQR_line_MHz": 17.7}, "W": {"Vzz_1e21_V_per_m2": -47.9, "asymmetry": 0.33}, "Mo": {"Vzz_1e21_V_per_m2": -19.0, "asymmetry": 0.34, "isotope": "95Mo", "quadrupole_coupling_size_MHz": 10.1, "highest_NQR_line_MHz": 2.97}, "C1": {"Vzz_1e21_V_per_m2": -0.61, "asymmetry": 0.53}, "C2": {"Vzz_1e21_V_per_m2": -3.05, "asymmetry": 0.0}, "C3": {"Vzz_1e21_V_per_m2": 0.31, "asymmetry": 0.33}}}, "ground_state": {"method": "r²SCAN", "program": "dft", "energy_above_hull_meV_per_atom": 21, "magnetic_order": "none"}, "notes_on_the_results": {"notes": ["At W, Mo, C1, C2 and C3, a coarser mesh of k-points may change the gradient by up to a quarter, or by 0.04 × 10²¹ V/m² where it is small."]}, "run_times": {"this_property": ["r²SCAN single point with electric field gradients, 2 runs (7 atoms): 19 s (1,620 k-points) and 32 s (3,645 k-points) on 16 vCPUs (AMD EPYC)."]}}